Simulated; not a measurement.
{"formula": "KCu4AsS4", "space_group": "P2_1", "property": "the band gap in LAK, TASK, mTASK or HLE17, semilocal stand-ins for a hybrid", "method": {"name": "a meta-GGA made for gaps, starting from the crystal as relaxed in r²SCAN", "program": "VASP 6.6.1", "settings": {"functional": "TASK"}, "run_in": "TASK", "in_general": "Each meta-GGA is self-consistent on the ground state's structure and magnetic order, without spin–orbit coupling. Against measured gaps, our mean signed errors for s–p semiconductors and for insulators over 4.5 eV were: TASK +0.1 and −0.5 eV, mTASK +0.4 and +0.5, LAK −0.2 and −2.4, HLE17 −0.3 and −1.7, and r²SCAN −0.6 and −2.5. All were low for oxides with empty d shells, and TASK averaged −0.7 in oxides and fluorides. VASP gives the levels, and our own scripts find the band edges. Any check in GPAW calls Libxc through a wrapper of our own for LAK and HLE17, and makes some of its PAW files afresh."}, "structure": {"cell": {"a": 6.498, "b": 6.388, "c": 9.571, "beta": 102.97}, "sites": [["K", "2a", 0.1749, 0, 0.1363], ["Cu", "2a", 0.1347, 0.4907, 0.3889], ["Cu", "2a", 0.2065, 0.143, 0.5462], ["Cu", "2a", 0.4242, 0.1156, 0.8739], ["Cu", "2a", 0.48, 0.8543, 0.514], ["As", "2a", 0.3014, 0.6392, 0.7474], ["S", "2a", 0.0375, 0.4421, 0.6017], ["S", "2a", 0.1138, 0.9059, 0.8082], ["S", "2a", 0.3438, 0.4379, 0.9481], ["S", "2a", 0.4391, 0.622, 0.341]], "relaxed_in": "r²SCAN", "starting_structure": "a measured one from the Crystallography Open Database"}, "values": {"band_gap_in_TASK_in_eV": 1.72, "excess_of_the_least_direct_gap_over_the_band_gap_in_TASK_in_eV": 0.05}, "notes_on_the_results": {"notes": ["Band gap in TASK, by VASP, on the structure that r²SCAN gave: 1.72 eV, indirect, from a point near k = (0.08, 0, −0.02) to the zone-boundary point k = (0, 0, 0.5). The least direct gap is 1.77 eV, at a point near k = (0.2, 0, −0.17). Here k is in the reciprocal axes of the conventional cell.", "Band gap in r²SCAN itself, by our DFT code in the ground state: 1.43 eV, indirect, from a point near k = (0.15, 0, −0.1) to the zone-boundary point k = (0, 0, 0.5)."]}, "run_times": {"this_calculation": ["VASP, TASK ground state and band-edge search (20 atoms, 24 k-points): 27 min on 16 vCPUs (AMD EPYC)."]}}